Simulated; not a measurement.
{"formula": "Li3PrAs2", "space_group": "P-3m1", "property": "Bader charges", "method": {"name": "r²SCAN, with Bader's analysis of the density", "program": "our DFT code", "known_error": "In our tests on ten compounds of lanthanides with 4f in the core, our DFT code's charge on the lanthanide was 0.03 to 0.08 e higher than VASP's, and no other element's differed by more."}, "notes": ["A Bader charge is not an oxidation state: in a salt it's usually smaller, and in an alloy it also counts how the atoms share the space.", "Our own script averages the atoms' charges, and gives any maximum of the density on a bond between two like atoms of a non-metal or metalloid to those atoms.", "The remaining notes are on the crystal's structure and ground state.", "Pr is calculated as trivalent, with its 4f electrons held in the core, so their moment and levels are left out. Its PAW file is pslibrary's, regenerated with an added f projector that was set by agreement with VASP."], "caution": "The crystal's structure or ground state is in some doubt; see the notes after the results.", "values": {"mean_charges_e": {"Li": 0.86, "Pr": 1.69, "As": -2.13}, "mean_basin_volumes_Å3": {"Li": 3.6, "Pr": 21.6, "As": 40.1}}, "structure": {"cell": {"a": 4.313, "c": 6.991}, "sites": [["Li", "1a", 0, 0, 0], ["Li", "2d", "1/3", "2/3", 0.1418], ["Pr", "1b", 0, 0, 0.5], ["As", "2d", "1/3", "2/3", 0.7598]], "relaxed_in": "r²SCAN", "starting_structure": "a calculated one, made by putting other elements into a structure from the Materials Project or the Crystallography Open Database and relaxing it with the learned potential PET-OMat"}, "ground_state": {"method": "r²SCAN", "program": "our DFT code", "energy_above_hull_meV_per_atom": 0, "magnetic_order_without_4f_moments": "none"}, "notes_on_the_results": {"notes": ["The remaining notes are on the crystal's structure and ground state.", "In r²SCAN, a gap as narrow as this crystal's is often half the real one, or less."]}, "run_times": {"this_property": ["Our DFT code, r²SCAN single point with Bader charges (6 atoms, 450 k-points): 13 s on 4 vCPUs (Intel Xeon)."]}}